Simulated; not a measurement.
{"material": "amorphous La₈₉Mg₁₁ oxide", "family": "amorphous high-κ oxides", "design": {"base": "La", "second": "Mg", "second_percent": 11, "third": null, "third_percent": 0, "fourth": null, "fourth_percent": 0, "nitrogen": 0}, "nominal_atomic_percent": {"La": 36.4, "Mg": 4.5, "O": 59.1}, "method": "One cell of this glass, which learned potentials quenched from the melt and DFT then relaxed. One cell's values scatter about the glass's. Springs kept the hot anions from pairing. So fast a quench leaves more disorder than a real glass has, and the composition may really crystallise or unmix. VASP then calculated the cells in r²SCAN+rVV10 at one k-point, without spin. A cell counts as relaxed if no force is over 0.15 eV/Å. A learned potential proposes how the ions follow a strain or a field, and directions in which it slides are pinned. That can leave one cell's modulus a fifth too high. The moduli are Voigt's averages, an upper bound. Neighbours are counted within 1.32 times the cation's usual distance to its three nearest anions, and their means are over the cations. The mean bond length averages each kind of bond's median. The formation energy is from the elements' crystals and molecules, whose runs had their own cutoff and k-meshes, with no correction. The electrons' responses are plain r²SCAN's. The spectrum is of independent electrons on a finer mesh, with the empty bands raised by HSE06's shift. Tauc's line is fitted where α is 30,000 to 200,000 per cm, and no gap is given where it ends well below the cells' lowest transitions. The index is at 633 nm, from ε∞ in a finite field, with that spectrum's dispersion.", "check_against_measurements": {"summary": "Against measurements on dense films and bulk glasses of oxides and oxynitrides, this method's mean error, and its root-mean-square error in a change, were: density 1% low and 5% (45 cases); Young's modulus 18% low and 21% (29 cases); index 1% high and 3% (34 cases); dielectric constant κ 3% low and 37% (76 cases); Tauc gap 13% low and 23% (31 cases, and 1 with no value). Over amorphous materials of all sorts, they were 1% high and 2% for 50 bond lengths, and 1% high and 13% for 53 coordination numbers. No formation energy or thermal conductivity was compared.", "properties": {"density": {"bar": "met", "least_change_taken_as_resolved": "12%"}, "Young's modulus": {"bar": "missed, with an error in a change of 21% (23% among films), against a bar of 11% and 64% for predicting no change", "least_change_taken_as_resolved": "26%"}, "refractive index": {"bar": "missed, with an error in a change of 4.1% among films, against a bar of 3.5% and 19% for predicting no change", "least_change_taken_as_resolved": "7%"}, "dielectric constant κ": {"bar": "missed, with an error in a change of 37% (45% among films), against a bar of 15% and 90% for predicting no change", "least_change_taken_as_resolved": "57%"}, "Tauc gap": {"bar": "missed, with an error in a change of 23%, against a bar of 9% and 39% for predicting no change", "least_change_taken_as_resolved": "26%"}, "mean bond length": {"bar": "missed, with an error in a change of 2.7% among films, against a bar of 2% and 22% for predicting no change", "least_change_taken_as_resolved": "4%"}, "mean coordination number": {"bar": "missed, with an error in a change of 13% (15% among films), against a bar of 10% and 69% for predicting no change", "least_change_taken_as_resolved": "17%"}}}, "known_limit": "In the comparison with measurements, five of nine films with much La or Zr had a calculated κ of 1.6 to 1.8 times the measured one, though two of LaLuO₃ had a third too little. So a rise in κ that comes from adding either may not be real.", "atoms_in_the_cell": {"La": 36, "Mg": 5, "O": 59}, "density_g_per_cm3": 6.211, "youngs_modulus_gpa": 81.614, "mean_coordination": 6.293, "mean_bond_length_angstrom": 2.431, "formation_energy_ev_per_atom": -3.555, "static_dielectric_constant": 28.211, "refractive_index": 2.094, "tauc_gap_ev": 4.933, "bulk_modulus_gpa": 88.349, "shear_modulus_gpa": 30.316, "electronic_dielectric_constant": 4.237, "hse06_gap_between_levels_at_gamma_ev": 4.736, "failures": [], "structure_from_the_learned_potential": {"cubic_cell_side_angstrom": 11.747, "positions_angstrom": {"La": [[3.078, 10.663, 7.036], [7.883, 4.402, 11.486], [3.524, 10.964, 2.421], [2.23, 4.723, 9.565], [3.473, 5.485, 6.217], [5.24, 8.613, 4.205], [9.844, 3.484, 3.451], [1.999, 6.835, 2.293], [9.28, 6.991, 2.559], [9.751, 1.006, 5.8], [6.567, 1.44, 2.735], [4.382, 3.453, 0.47], [5.837, 4.575, 3.867], [2.891, 8.978, 10.94], [0.996, 2.797, 6.45], [7.567, 8.991, 0.078], [11.509, 11.086, 8.765], [9.643, 6.911, 9.442], [8.174, 10.541, 3.204], [11.549, 5.847, 5.327], [10.495, 3.076, 8.954], [5.675, 3.282, 8.7], [6.653, 10.941, 6.627], [11.527, 4.82, 0.442], [5.359, 7.878, 8.497], [5.121, 6.75, 0.805], [2.049, 3.166, 2.974], [5.48, 0.218, 10.952], [8.319, 4.656, 6.522], [0.89, 9.269, 4.563], [9.226, 0.942, 0.029], [1.762, 1.106, 11.414], [11.315, 9.217, 0.365], [11.551, 0.188, 2.72], [1.242, 7.625, 8.11], [9.487, 8.77, 6.095]], "Mg": [[4.065, 2.257, 6.023], [8.433, 9.911, 8.902], [2.759, 1.701, 8.631], [6.725, 2.155, 5.801], [7.958, 1.027, 8.867]], "O": [[9.16, 10.798, 7.303], [0.42, 4.813, 3.011], [1.106, 2.737, 9.217], [0.037, 2.031, 4.174], [10.791, 7.829, 4.309], [11.704, 5.497, 9.933], [9.151, 5.668, 4.544], [7.936, 8.179, 8.137], [11.481, 7.048, 1.215], [9.324, 1.226, 2.46], [8.676, 4.813, 8.95], [9.766, 0.843, 9.57], [2.796, 3.563, 5.089], [7.573, 0.472, 4.938], [3.868, 8.303, 2.155], [5.507, 4.803, 10.683], [3.329, 9.028, 8.743], [5.094, 9.297, 6.651], [3.992, 2.016, 10.211], [5.974, 4.072, 6.448], [2.606, 1.135, 6.717], [0.627, 8.809, 9.984], [11.354, 1.152, 7.363], [5.451, 1.204, 7.075], [3.067, 10.162, 4.676], [1.867, 7.076, 4.86], [3.391, 11.029, 0.044], [8.153, 2.226, 7.335], [11.428, 0.005, 0.25], [2.822, 6.69, 0.028], [10.739, 7.152, 7.285], [8.248, 6.72, 11.398], [0.854, 9.652, 6.971], [1.904, 0.979, 2.099], [4.812, 1.339, 1.258], [5.239, 6.485, 5.002], [7.555, 9.184, 4.932], [1.26, 5.221, 7.189], [5.185, 2.31, 4.339], [3.509, 3.466, 7.852], [1.919, 11.715, 9.277], [9.387, 9.273, 1.649], [1.868, 3.472, 0.392], [7.328, 11.363, 0.705], [1.103, 9.741, 2.236], [6.91, 11.066, 9.132], [6.859, 7.774, 2.121], [6.476, 3.779, 1.656], [10.412, 10.756, 4.508], [3.813, 5.009, 2.371], [10.002, 3.169, 11.243], [9.437, 4.841, 1.629], [9.48, 9.373, 10.417], [3.544, 6.389, 8.348], [10.444, 3.695, 6.168], [7.833, 3.204, 4.492], [5.34, 8.429, 10.856], [7.09, 2.038, 10.374], [5.77, 10.835, 3.185]]}}, "structure_relaxed_by_dft": {"cubic_cell_side_angstrom": 11.749, "positions_angstrom": {"La": [[3.067, 10.674, 6.994], [7.905, 4.419, 11.497], [3.503, 10.944, 2.406], [2.226, 4.717, 9.562], [3.498, 5.479, 6.222], [5.259, 8.618, 4.209], [9.84, 3.474, 3.47], [2.015, 6.828, 2.321], [9.256, 6.995, 2.562], [9.735, 0.997, 5.818], [6.532, 1.446, 2.753], [4.401, 3.47, 0.477], [5.914, 4.629, 3.849], [2.884, 8.984, 10.905], [0.981, 2.789, 6.462], [7.597, 8.981, 0.056], [11.518, 11.086, 8.776], [9.699, 6.92, 9.451], [8.178, 10.569, 3.188], [11.566, 5.845, 5.323], [10.5, 3.089, 9.004], [5.674, 3.291, 8.717], [6.648, 10.968, 6.633], [11.535, 4.824, 0.472], [5.374, 7.893, 8.489], [5.091, 6.771, 0.792], [2.087, 3.149, 2.982], [5.485, 0.216, 10.97], [8.331, 4.678, 6.549], [0.864, 9.274, 4.556], [9.231, 0.899, 0.017], [1.789, 1.112, 11.413], [11.324, 9.207, 0.367], [11.556, 0.19, 2.715], [1.265, 7.629, 8.073], [9.468, 8.74, 6.077]], "Mg": [[4.045, 2.273, 6.028], [8.43, 9.913, 8.892], [2.772, 1.679, 8.629], [6.707, 2.187, 5.818], [7.953, 1.036, 8.884]], "O": [[9.153, 10.789, 7.294], [0.451, 4.804, 3.015], [1.114, 2.706, 9.247], [0.04, 2.036, 4.16], [10.794, 7.814, 4.303], [11.679, 5.444, 9.945], [9.091, 5.702, 4.565], [7.924, 8.162, 8.153], [11.507, 7.057, 1.226], [9.335, 1.223, 2.453], [8.701, 4.824, 8.981], [9.763, 0.842, 9.561], [2.762, 3.585, 5.105], [7.551, 0.489, 4.948], [3.86, 8.324, 2.145], [5.54, 4.797, 10.689], [3.314, 9.021, 8.709], [5.098, 9.308, 6.625], [3.993, 2.035, 10.218], [5.981, 4.121, 6.477], [2.591, 1.127, 6.699], [0.59, 8.75, 9.958], [11.354, 1.133, 7.359], [5.423, 1.201, 7.081], [3.03, 10.172, 4.654], [1.855, 7.09, 4.906], [3.393, 11.012, 0.029], [8.117, 2.234, 7.355], [11.451, 11.733, 0.236], [2.808, 6.694, 0.02], [10.732, 7.133, 7.262], [8.363, 6.742, 11.413], [0.836, 9.655, 6.956], [1.9, 0.975, 2.105], [4.778, 1.352, 1.264], [5.231, 6.488, 4.967], [7.568, 9.172, 4.886], [1.26, 5.214, 7.218], [5.175, 2.371, 4.348], [3.505, 3.44, 7.837], [1.942, 11.685, 9.277], [9.385, 9.296, 1.628], [1.868, 3.479, 0.422], [7.31, 11.352, 0.694], [1.102, 9.762, 2.233], [6.908, 11.073, 9.134], [6.85, 7.711, 2.11], [6.484, 3.766, 1.646], [10.397, 10.76, 4.493], [3.835, 5.039, 2.373], [10.005, 3.142, 11.287], [9.436, 4.845, 1.666], [9.495, 9.423, 10.405], [3.603, 6.359, 8.368], [10.437, 3.695, 6.149], [7.846, 3.193, 4.516], [5.349, 8.459, 10.846], [7.093, 2.035, 10.395], [5.758, 10.839, 3.192]]}}, "run_times": ["melt and quench on the learned potential PET-MAD-S 1.6 (with VASP's single points, to correct its pressure), 6 runs (98 to 100 atoms): 7,832 to 8,561 s each on 4 vCPUs (AMD EPYC).", "r²SCAN+rVV10 relaxation in VASP, 6 runs (98 to 100 atoms): 824 to 1,807 s each on 16 vCPUs (AMD EPYC, Intel Xeon).", "r²SCAN response to a field in VASP, 4 runs (98 to 100 atoms): 1,820 to 6,461 s each on 16 vCPUs (AMD EPYC, Intel Xeon).", "r²SCAN+rVV10 force constants in VASP, 4 runs (98 to 100 atoms): 1,867 to 3,604 s each on 16 vCPUs (AMD EPYC, Intel Xeon).", "r²SCAN+rVV10 elastic constants in VASP, 6 runs (98 to 100 atoms): 1,838 to 5,364 s each on 16 vCPUs (AMD EPYC, Intel Xeon).", "HSE06 levels in VASP, 4 runs (98 to 100 atoms): 475 to 645 s each on 16 vCPUs (AMD EPYC, Intel Xeon).", "r²SCAN optical spectrum in VASP, 4 runs (98 to 100 atoms): 1,437 to 2,935 s each on 16 vCPUs (AMD EPYC)."]}